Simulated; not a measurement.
{"formula": "MnSn2Cl6", "space_group": "P4_2/mnm", "property": "Bader charges", "method": {"name": "r²SCAN+U+rVV10 (U = 1.7 eV on Mn), with Bader's analysis of the density", "program": "our DFT code", "known_error": "In our tests on over 100 crystals, our DFT code's and VASP's mean charges of an element differed by 0.01 e in the median, and by about 0.3 e at most, in perchlorates, where our DFT code's match a calculation with all the electrons."}, "notes": ["A Bader charge is not an oxidation state: in a salt it's usually smaller, and in an alloy it also counts how the atoms share the space.", "Our own script averages the atoms' charges, and gives any maximum of the density on a bond between two like atoms of a non-metal or metalloid to those atoms.", "The values leave out spin–orbit coupling.", "The remaining notes are on the crystal's structure and ground state.", "In our tests on five chlorides and bromides, the gap in r²SCAN with a U was up to 1.5 eV too narrow.", "r²SCAN+U+rVV10 can choose the wrong magnetic order, or give one to a crystal that really has none."], "values": {"mean_charges_e": {"Mn": 1.47, "Sn": 1.37, "Cl": -0.7}, "mean_basin_volumes_Å3": {"Mn": 11.5, "Sn": 22.4, "Cl": 32.6}}, "structure": {"cell": {"a": 6.416, "c": 12.293}, "sites": [["Mn", "2a", 0, 0, 0], ["Sn", "4e", 0, 0, 0.3337], ["Cl", "4f", 0.2804, 0.2804, 0], ["Cl", "8j", 0.3105, 0.3105, 0.3473]], "relaxed_in": "r²SCAN+U+rVV10 (U = 1.7 eV on Mn)", "starting_structure": "a calculated one from the Alexandria database"}, "ground_state": {"method": "r²SCAN+U+rVV10", "program": "our DFT code", "energy_above_hull_meV_per_atom": 69, "magnetic_order": "antiferromagnetic"}, "run_times": {"this_property": ["Our DFT code, r²SCAN+U+rVV10 single point with Bader charges (36 atoms, 48 k-points, spin-polarised): 3.0 min on 16 vCPUs (Intel Xeon)."]}}